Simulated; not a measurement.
{"formula": "Sr2Au5Ga2", "space_group": "P4/mmm", "property": "orbital make-up of the electronic states", "method": {"name": "r²SCAN, with Löwdin's projections of the states", "program": "our DFT code", "known_error": "In our tests on 61 crystals, our DFT code and VASP agreed within 0.05 eV on a centre and 1 point on a share nine times in ten, but another choice of orbitals often changes a share by 10 to 60% of itself, and typically moves a centre by 0.1 eV, or by 0.3 for an early metal's d and 0.7 for a metal's p."}, "notes": ["Our DFT code projects the states on free atoms' orbitals, made orthogonal by Löwdin's method, and our own script averages over energy, so counts and shares are approximate.", "A shell's centre is the mean energy of the middle 80% of its filled states, over all its element's atoms, and its marks are the means around their 10% and 90% points. Its count includes its share of the bonds, so a formally empty shell has one too.", "Energies are from the Fermi level, and states are counted down to −12 eV, or −17 for Ga 4s and Ga 4p. A shell may have gaps between its marks, so its centre is a mean and needn't be a level. Weight in a distant band can pull a mark far out, and the centre too.", "Densities of states are of both spins, and are converged to about 5%, except beside narrow peaks and in dips. Those at the Fermi level are averaged over about 0.1 eV, so beside a steep edge they take in its tail.", "The rest of the states lies in shells that aren't named, such as most elements' outer s, or in no orbital, as between the atoms. Most metals' empty p shells aren't projected on, so their neighbours' counts and shares take in part of that weight.", "The empty d shell of Sr is projected on for the shares, and not for the counts.", "The d shell of Sr is wide enough to take in part of the neighbours' states, so its weight at the Fermi level can be too high.", "These states are calculated without spin–orbit coupling, which would split Au 5d."], "structure": {"cell": {"a": 4.685, "c": 8.924}, "sites": [["Sr", "1a", 0, 0, 0], ["Sr", "1b", 0, 0, 0.5], ["Au", "1c", 0.5, 0.5, 0], ["Au", "4i", 0, 0.5, 0.2338], ["Ga", "2h", 0.5, 0.5, 0.3535]], "relaxed_in": "r²SCAN", "starting_structure": "a calculated one from the Alexandria database"}, "values": {"filled_shells": {"Au 5d": {"electrons_per_atom": 9.7, "centre_eV": -4.75, "lower_mark_eV": -5.8, "upper_mark_eV": -3.5}, "Ga 4s": {"electrons_per_atom": 1.3, "centre_eV": -7.0, "lower_mark_eV": -9.2, "upper_mark_eV": -1.6}, "Ga 4p": {"electrons_per_atom": 2.7, "centre_eV": -3.4, "lower_mark_eV": -6.6, "upper_mark_eV": -0.5}}, "states_at_the_fermi_level_per_eV_per_atom": 0.32, "mean_states_per_eV_per_atom_in_ranges_from_the_fermi_level": {"−1.5 to 0 eV": 0.28, "−0.3 to 0 eV": 0.32, "0 to 0.3 eV": 0.36, "0 to 1.5 eV": 0.36}, "shares_at_the_fermi_level_percent": {"Ga 4p": 30, "Sr 4d": 23, "Au 5d": 10, "Ga 4s": 5, "the rest": 32}, "states_at_the_fermi_level_per_eV_per_atom_of_its_element": {"Sr 4d": 0.34, "Au 5d": 0.061, "Ga 4s": 0.066, "Ga 4p": 0.43}}, "ground_state": {"method": "r²SCAN", "program": "our DFT code", "energy_above_hull_meV_per_atom": 83, "magnetic_order": "none"}, "notes_on_the_results": {"notes": ["Within 1.5 eV of the Fermi level the density of states, per eV and atom and averaged over about 0.1 eV, is highest (0.42) at +0.30 eV. Within 1.5 eV of the Fermi level it is lowest (0.23) at −0.85 eV."]}, "run_times": {"this_property": ["Our DFT code, r²SCAN single point with density of states, 2 runs (9 atoms, 256 k-points, 1,568-point k-mesh for the density of states): 18 to 19 s each on 16 vCPUs (AMD EPYC).", "Of these, the runs added for the analysis of the shells (methods run: r²SCAN) used 5.1 vCPU-minutes.", "Of these, the runs added for the analysis of the Fermi level (methods run: r²SCAN) used 4.8 vCPU-minutes.", "A calculation may also rest on runs that weren't added for it."]}}